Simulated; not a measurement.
{"formula": "MgCoFeO4", "space_group": "P4_122", "property": "electric field gradients and quadrupole couplings", "method": {"name": "r²SCAN+U (U = 2.3 eV on Co and 2.5 eV on Fe)", "program": "dft", "known_error": "In our tests on 74 crystals, none a known magnet or with a U, 83 quadrupole couplings lay typically 10% from the measured ones, but small ones can be far off, and in four salts with nearly degenerate d orbitals Fe's Mössbauer splittings were mostly 1.6 to 3 times too large."}, "notes": ["The gradients are for atoms at rest. Vzz is the tensor's principal value of largest size. A coupling is the size of eQVzz/h, for the isotope's tabulated quadrupole moment Q (Stone, IAEA, INDC(NDS)-0833, 2021). A site's number counts its element's sites in the structure's order.", "The gradients are those of the magnetic state, whose order, uneven filling of the orbitals or slight distortion can give a site a gradient or an asymmetry that the structure's symmetry forbids. Where it makes a site's atoms differ, the largest is given. An NQR line leaves out the hyperfine field of that order, which would split it.", "The remaining notes are on the crystal's structure and ground state.", "In our tests on oxides, the gap in r²SCAN with a U missed measured ones by 0.5 eV on average, and was about as often too wide as too narrow.", "r²SCAN+U can choose the wrong magnetic order, or give one to a crystal that really has none."], "values": {"sites": {"Mg": {"Vzz_1e21_V_per_m2": 0.048, "asymmetry": 0.33, "isotope": "25Mg", "quadrupole_coupling_size_MHz": 0.231, "highest_NQR_line_MHz": 0.068}, "Co": {"Vzz_1e21_V_per_m2": 0.41, "asymmetry": 0.71, "Vzz_axis": "at 43° to its shortest bond (to O)", "isotope": "59Co", "quadrupole_coupling_size_MHz": 4.14, "highest_NQR_line_MHz": 0.84}, "Fe": {"Vzz_1e21_V_per_m2": -2.72, "asymmetry": 0.37}, "O1": {"Vzz_1e21_V_per_m2": -4.32, "asymmetry": 0.58, "isotope": "17O", "quadrupole_coupling_size_MHz": 2.67, "highest_NQR_line_MHz": 0.758}, "O2": {"Vzz_1e21_V_per_m2": 3.65, "asymmetry": 0.2, "isotope": "17O", "quadrupole_coupling_size_MHz": 2.26, "highest_NQR_line_MHz": 0.673}}}, "structure": {"cell": {"a": 5.863, "c": 8.256}, "sites": [["Mg", "4c", 0.2473, 0.2473, 0.375], ["Co", "4a", 0, 0.2434, 0], ["Fe", "4b", 0.5, 0.2425, 0], ["O", "8d", 0.0192, 0.2391, 0.7672], ["O", "8d", 0.24, 0.4721, 0.9948]], "relaxed_in": "r²SCAN+U (U = 2.3 eV on Co and 2.5 eV on Fe)", "starting_structure": "a calculated one from the Open Quantum Materials Database"}, "ground_state": {"method": "r²SCAN+U", "program": "dft", "energy_above_hull_meV_per_atom": 34, "magnetic_order": "antiferromagnetic"}, "notes_on_the_results": {"notes": ["By Löwdin's projections, Co's d orbitals hold 7.25 electrons, and dxy + dx²−y² − (dxz + dyz)/2 − dz² is +0.03, with z along the axis of Vzz. These counts move charge from anions to cations, so they compare only between sites with like neighbours, and to about 0.03 electron. A positive imbalance makes Vzz more positive, but uneven p orbitals, which aren't counted, often outweigh it."]}, "run_times": {"this_property": ["r²SCAN+U single point with electric field gradients, with its SCF unconverged, 2 runs (56 atoms, 96 k-points, spin-polarised): 19 to 53 min each on 16 vCPUs (Intel Xeon).", "r²SCAN+U single point with electric field gradients (56 atoms, 96 k-points, spin-polarised): 20 min on 32 vCPUs (Intel Xeon).", "r²SCAN+U single point, with its SCF unconverged (56 atoms, 96 k-points, spin-polarised): 25 min on 16 vCPUs (Intel Xeon).", "r²SCAN+U single point (56 atoms, 96 k-points, spin-polarised): 20 min on 32 vCPUs (Intel Xeon).", "Together these used 47 vCPU-hours."]}}